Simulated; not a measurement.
{"formula": "Rh2Si", "space_group": "Pnma", "property": "relaxed structure and formation energy", "method": {"name": "r²SCAN", "program": "dft", "known_error": "On alloys and other crystals with few anions or none in our tests, it missed measured formation enthalpies by 0.05 eV per atom and volumes by 1.5% on average."}, "notes": ["A learned potential took the relaxation's first steps, and DFT finished it. No distortion of lower symmetry was looked for, except any that an order of spins or orbitals brings, so the crystal may be unstable against one.", "The hull is built from a list of measured and predicted phases of these elements, in the same method. Most of those were relaxed by a learned potential and then loosely by DFT, which in a few left the potential's cell as it was.", "In our tests the cohesive energies of 22 transition metals missed by 0.4 eV per atom on average, and a compound carries its elements' errors in proportion.", "The states at the Fermi level are averaged over about 0.1 eV.", "A label such as Rh1 counts that element's sites, in the structure's order.", "The formation energy is relative to fcc Rh and diamond Si.", "Our list of phases has no other structure of this formula, so none was compared."], "structure": {"cell": {"a": 5.456, "b": 3.922, "c": 7.363}, "sites": [["Rh", "4c", 0.0269, 0.25, 0.1962], ["Rh", "4c", 0.1588, 0.25, 0.5698], ["Si", "4c", 0.2233, 0.25, 0.8935]], "relaxed_in": "r²SCAN", "before_relaxation": {"source": "a calculated one from the Materials Project", "space_group": "Pnma", "cell": {"a": 5.457, "b": 3.926, "c": 7.376}, "sites": [["Rh", "4c", 0.027, 0.25, 0.1964], ["Rh", "4c", 0.159, 0.25, 0.5699], ["Si", "4c", 0.2232, 0.25, 0.8937]]}}, "values": {"formation_energy_eV_per_atom": -0.748, "energy_above_hull_meV_per_atom": 0, "cohesive_energy_eV_per_atom": 5.93, "band_gap_eV": 0.0, "states_at_fermi_level_per_eV_per_atom": 0.75, "unenhanced_sommerfeld_coefficient_mJ_per_K2_per_mol_of_atoms": 1.76, "density_g_per_cm3": 9.86, "volume_Å3_per_atom": 13.13, "magnetic_order": "none", "dimensions_of_bonding": 3, "is_polar": false, "nearest_neighbours_Å": {"Rh–Si": 2.39}, "neighbours": {"Rh1": "5 Si (1 at 2.47, 2 at 2.48 and 2 at 2.80 Å) and 8 Rh (2 at 2.77, 3 at 2.80 and 3 at 2.84 Å)", "Rh2": "5 Si (4 at 2.39 to 2.44 and 1 at 3.09 Å) and 8 Rh at 2.77 to 2.84 Å", "Si": "10 Rh (7 at 2.39 to 2.48 and 3 at 2.80 to 3.09 Å)"}, "shortest_distances_of_other_pairs_Å": {"Si–Si": 3.45}, "lowest_mixture_of_other_formulas": [{"formula": "Rh3Si2", "space_group": "P-3m1", "share_of_atoms": 0.833, "formation_energy_eV_per_atom": -0.858, "structure_is_from": "the Materials Project"}, {"formula": "Rh", "share_of_atoms": 0.167}], "energy_above_that_mixture_meV_per_atom": -33}, "measured": ["Measured: density 9.9 g/cm³ (α-Co2Si type)."], "notes_on_the_results": {"notes": ["The relaxed crystal is itself among the listed phases, one from the Materials Project, and the Materials Project or the COD lists a sample in its space group.", "No lower state came from starting with parallel or opposed spins."]}, "run_times": {"relaxation_and_ground_state": ["r²SCAN single point, 10 runs (12 atoms): from 8 s (210 k-points, light settings) to 83 s (210 k-points, spin-polarised, light settings) on 4 vCPUs (AMD EPYC), summing to 7.0 min.", "r²SCAN single point (12 atoms, 210 k-points, spin-polarised, light settings): 39 s on 16 vCPUs (AMD EPYC).", "r²SCAN relaxation (12 atoms, 240 k-points, 6 steps): 44 s on 16 vCPUs (AMD EPYC).", "r²SCAN single point with band energies (12 atoms, 280 k-points, bands at 250 k-points): 12 s on 16 vCPUs (AMD EPYC).", "Together these used 53 vCPU-minutes."]}}